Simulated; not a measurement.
{"property": "core-level binding energies and their shifts (XPS)", "surface": "α-cristobalite SiO₂(101) with 4.9 single silanols per nm²", "species": "What this step leaves on the surface.", "step": "First ligand exchange, on α-cristobalite SiO₂(101) with 4.9 single silanols per nm²: Si(nPr)Cl₃ binds at O–H and loses Cl as HCl", "equation": "O–H* + Si(nPr)Cl₃ → O–Si(nPr)Cl₂* + HCl", "notation": "A star marks what is bound to the surface. nPr is propyl.", "molecules": ["Si(nPr)Cl₃, trichloro(propyl)silane", "HCl, hydrogen chloride"], "structure_from": "r²SCAN+rVV10 in our DFT code relaxed it, after a search with a learned potential. In that functional the step's energy is -0.64 eV, where a negative one is downhill. That doesn't show that the step occurs, and the product may have lower forms.", "series": ["Core levels after a step on several surfaces: Si(nPr)Cl₃ binds at X–H and loses Cl as HCl, changing the surface", "Core levels after a step on α-cristobalite SiO₂(101) with 4.9 single silanols per nm²: Si(nPr)L₃ binds at O–H and loses L as HL, changing the ligand L", "Core levels after a step on α-cristobalite SiO₂(101) with 4.9 single silanols per nm²: a precursor of Si binds at O–H and loses Cl as HCl, changing the rest of the precursor", "Core levels after a step on α-cristobalite SiO₂(101) with 4.9 single silanols per nm²: Si(nPr)Cl₃ binds at O–H and loses L as HL, changing which ligand L reacts"], "slab": "The slab was cut from the bulk crystal, with two sheets of tetrahedra. Its lowest layers are held at the bulk's places, and their cut bonds are capped with H. Its top was annealed with the learned potential PET-MAD-S 1.6, and r²SCAN+rVV10 then chose among several forms. Here its cell has 64 O, 33 Si, 22 H, 3 C and 2 Cl in all, on 1.63 nm², which makes 0.61 of the added species per nm².", "definition": "A binding energy is the energy that takes one electron out of that atom's core shell, with the other electrons relaxed and the nuclei held, as in the main line of an X-ray photoelectron spectrum (XPS). It counts from the clean face's vacuum level, with the substrate's own lines held where they are on the clean face, as spectra are aligned in practice. A measured spectrum counts from the sample's Fermi level, and so lies several eV lower, so it's the distances between the lines here, the substrate's included, that compare with one. A shift is this line less the other, so that a positive one is a higher binding energy. Its initial-state part is the change in the depth of the shell's Kohn–Sham level without a hole, and its final-state part is the rest, which is negative where the hole is better screened. Satellites, multiplets and vibrations are left out.", "method": "Plane-wave PAW DFT in VASP 6.6.1, in r²SCAN, HSE06 and PBEsol, all on that one structure, with a cutoff of 450 eV, real-space projectors, Gaussian smearing of 0.05 eV, the Γ point, and the Coulomb kernel cut off across the vacuum. The PAW files are O, Si_GW, H, C and Cl_GW. Each energy is the difference of two self-consistent total energies, with and without the hole (ΔSCF). The hole is spherical and has no spin, and the rest of the core is frozen. The runs have no spin. The electron leaves the slab. Our own classical correction turns the thin slab, with a hole in every cell, into a thick solid with one hole. It treats the hole as a charge in a layered dielectric (after Komsa and Pasquarello, Phys. Rev. Lett. 110, 095505, 2013), whose permittivity is the slab's own answer to a field in r²SCAN. With a hole the bands' fillings are held, with few or no empty bands, so VASP's warnings of too few bands and of their order are expected. The energy is minimised until a step gains under 3 meV, or for at most 16 steps (twice, if those still gain over 30), in PBEsol from the ground state's orbitals, and then in each other functional from the last one's. That aims at the state which grows out of the ground state, though where the hole pulls an empty level down, electrons can drift into it. Charges are Bader's, from critic2, and count the hole's own. They're only a rough guide to a shift, since a hole makes its atom's basin swell, and the border between two atoms of one element moves easily. So a species' gain of Bader electrons overstates what the hole draws from the slab, most of all where its atom is bonded to the surface. A bond here is a distance within about 0.4 Å of the sum of two covalent radii. For H that is 0.3 Å, so a line's fragment may be named without an H that bridges to the surface.", "scale": "The calculation gives only differences, so each functional is made to match one measured line of each element, which no shift depends on: Si 2p3/2 at 107.1 eV in SiH4 gas (our estimate from the 107.3 eV that Ozaki et al., 2016 give for Si 2p, which we take for the doublet's centre); Cl 2p3/2 at 207.39 eV in HCl gas (as given by Beach, 1985); C 1s at 290.84 eV in CH4 gas (as given by Wang and Chong, 2025); O 1s at 539.9 eV in H2O gas (as given by Ozaki et al., 2016).", "known_errors": "Our lab check was on OH, water and small molecules on oxides, half of them on TiO₂. r²SCAN missed 14 measured shifts between two lines of one element in one sample by 0.30 eV on average, or 11% of their mean size (HSE06 by 0.31 eV and PBEsol by 0.29 eV), and by 1.1 at most, and had the right sign in 14 of the 14 of 0.2 eV or more. It missed 4 distances between lines of unlike elements by 0.34 eV on average, or 0.16% (HSE06 by 0.26 eV and PBEsol by 0.53 eV), and by 0.5 at most. That met our own marks. It had no case like this one, with such a species on this sort of substrate, so these values' errors may be larger. On the molecules by which we chose the PAW files, r²SCAN's shifts differed on average from those of all-electron PySCF, whose whole core relaxes, by 0.18 eV for Si (7%; 6 molecules; 0.11 eV in the final-state part alone), 0.09 eV for Cl (3%; 7 molecules; 0.03 eV in the final-state part alone), 0.05 eV for C (1%; 10 molecules; 0.03 eV in the final-state part alone) and 0.03 eV for O (2%; 8 molecules; 0.05 eV in the final-state part alone). In tests on a few insulators and semiconductors, a line moved by 0.03 eV on average and 0.16 at most with the holes twice as far apart, at the same coverage (21 holes, in PBEsol); by 0.03 eV on average and 0.10 at most with a thicker slab (9 holes, in PBEsol); by 0.01 eV on average and 0.08 at most with a finer k-mesh (15 holes, in PBEsol); by 0.03 eV on average and 0.13 at most with a cutoff of 600 eV and exact projectors (9 holes, in r²SCAN). Between our thin slabs of one compound, the distance of the substrate's own lines from each other varies by up to about 0.4 eV (0.7 in SrTiO₃). No shift of a surface species from a free molecule was checked against measurements, and such a one also has the error of the face's vacuum level. The lines are for this coverage, and include the field of the species in the other cells. In three PBEsol tests outside metals, a quarter of the coverage moved a line by 0.14 to 0.37 eV, or 14 to 27% of the species' change to the vacuum level. A line also depends on its structure: bonds 0.02 Å shorter moved one molecule's Hf 4f by 0.22 eV.", "substrate": {"about": "Its own lines are of a hole on one atom near the clean slab's middle, which is only 4 Å under its outermost atoms, moved by their initial-state shifts to the mean of that element's atoms there.", "binding_energy_eV": {"Si 2p3/2": {"r²SCAN": 108.64, "HSE06": 108.69, "PBEsol": 108.4}, "O 1s": {"r²SCAN": 537.97, "HSE06": 537.95, "PBEsol": 537.94}}, "electronic_permittivity_in_the_slab's_middle_in_r²SCAN": 2.2, "change_of_the_vacuum_level_from_the_clean_face's_in_r²SCAN_eV": -0.14}, "lines": [{"line": "Si 2p3/2", "atom": "Si1", "which_is": "Si in C3H7Cl2Si, bonded to C and 2 Cl, and to O of the surface", "atoms_like_it_with_itself": 1, "bond_lengths_ang": {"C": [1.84], "Cl": [2.05, 2.06], "surface O": [1.62]}, "height_over_the_clean_face's_outermost_heavy_atom_ang": 1.3, "binding_energy_eV": {"r²SCAN": 108.5, "HSE06": 108.57, "PBEsol": 108.32}, "shifts": [{"from": "the substrate's own line", "eV": {"r²SCAN": -0.15, "HSE06": -0.12, "PBEsol": -0.08}, "initial-state_part_in_r²SCAN_eV": 0.28, "final-state_part_in_r²SCAN_eV": -0.43}, {"from": "free Si(nPr)Cl3's Si bonded to C and 3 Cl", "eV": {"r²SCAN": -0.4, "HSE06": -0.41, "PBEsol": -0.44}, "initial-state_part_in_r²SCAN_eV": 0.06, "final-state_part_in_r²SCAN_eV": -0.46}], "in_r²SCAN": {"bader_charge_without_and_with_the_hole_e": [2.94, 2.41], "species'_gain_of_bader_electrons_with_the_hole": 0.22, "correction_for_the_hole's_images_already_included_eV": 2.2}}, {"line": "Cl 2p3/2", "atom": "Cl2", "which_is": "Cl in C3H7Cl2Si, bonded to Si", "atoms_like_it_with_itself": 2, "bond_lengths_ang": {"Si": [2.05]}, "hydrogen_bonds": ["accepted from O, 2.46 Å from the H"], "height_over_the_clean_face's_outermost_heavy_atom_ang": 1.5, "binding_energy_eV": {"r²SCAN": 205.76, "HSE06": 205.76, "PBEsol": 205.73}, "shifts": [{"from": "free Si(nPr)Cl3's Cl bonded to Si", "eV": {"r²SCAN": -0.39, "HSE06": -0.39, "PBEsol": -0.4}, "initial-state_part_in_r²SCAN_eV": 0.26, "final-state_part_in_r²SCAN_eV": -0.65}], "in_r²SCAN": {"bader_charge_without_and_with_the_hole_e": [-0.74, 0.02], "species'_gain_of_bader_electrons_with_the_hole": 0.1, "range_of_the_like_atoms'_initial-state_shifts_from_this_one_eV": [0.0, 0.12], "correction_for_the_hole's_images_already_included_eV": 2.21}}, {"line": "C 1s", "atom": "C3", "which_is": "C in C3H7Cl2Si, bonded to 2 H, C and Si", "atoms_like_it_with_itself": 1, "bond_lengths_ang": {"H": [1.1, 1.1], "C": [1.54], "Si": [1.84]}, "height_over_the_clean_face's_outermost_heavy_atom_ang": 1.9, "binding_energy_eV": {"r²SCAN": 290.18, "HSE06": 290.24, "PBEsol": 290.25}, "shifts": [{"from": "free Si(nPr)Cl3's C bonded to 2 H, C and Si", "eV": {"r²SCAN": -0.43, "HSE06": -0.43, "PBEsol": -0.45}, "initial-state_part_in_r²SCAN_eV": 0.12, "final-state_part_in_r²SCAN_eV": -0.55}], "in_r²SCAN": {"bader_charge_without_and_with_the_hole_e": [-0.75, -1.4], "species'_gain_of_bader_electrons_with_the_hole": 0.08, "correction_for_the_hole's_images_already_included_eV": 2.24}}, {"line": "C 1s", "atom": "C4", "which_is": "C in C3H7Cl2Si, bonded to 2 H and 2 C", "atoms_like_it_with_itself": 1, "bond_lengths_ang": {"H": [1.09, 1.1], "C": [1.52, 1.54]}, "height_over_the_clean_face's_outermost_heavy_atom_ang": 1.3, "binding_energy_eV": {"r²SCAN": 290.41, "HSE06": 290.44, "PBEsol": 290.42}, "shifts": [{"from": "free Si(nPr)Cl3's C bonded to 2 H and 2 C", "eV": {"r²SCAN": -0.6, "HSE06": -0.6, "PBEsol": -0.64}, "initial-state_part_in_r²SCAN_eV": 0.1, "final-state_part_in_r²SCAN_eV": -0.7}], "in_r²SCAN": {"bader_charge_without_and_with_the_hole_e": [0.05, -1.05], "species'_gain_of_bader_electrons_with_the_hole": 0.06, "correction_for_the_hole's_images_already_included_eV": 2.2}}, {"line": "C 1s", "atom": "C5", "which_is": "C in C3H7Cl2Si, bonded to 3 H and C", "atoms_like_it_with_itself": 1, "bond_lengths_ang": {"H": [1.09, 1.09, 1.09], "C": [1.52]}, "height_over_the_clean_face's_outermost_heavy_atom_ang": 2.0, "binding_energy_eV": {"r²SCAN": 290.14, "HSE06": 290.16, "PBEsol": 290.14}, "shifts": [{"from": "free Si(nPr)Cl3's C bonded to 3 H and C", "eV": {"r²SCAN": -0.64, "HSE06": -0.64, "PBEsol": -0.67}, "initial-state_part_in_r²SCAN_eV": 0.04, "final-state_part_in_r²SCAN_eV": -0.68}], "in_r²SCAN": {"bader_charge_without_and_with_the_hole_e": [0.05, -1.1], "species'_gain_of_bader_electrons_with_the_hole": 0.05, "correction_for_the_hole's_images_already_included_eV": 2.25}}, {"line": "O 1s", "atom": "O6", "which_is": "surface O bonded to Si, and to Si of the species", "atoms_like_it_with_itself": 1, "bond_lengths_ang": {"Si": [1.62], "species Si": [1.62]}, "height_over_the_clean_face's_outermost_heavy_atom_ang": -0.3, "binding_energy_eV": {"r²SCAN": 538.18, "HSE06": 538.14, "PBEsol": 538.14}, "shifts": [{"from": "the substrate's own line", "eV": {"r²SCAN": 0.2, "HSE06": 0.19, "PBEsol": 0.2}, "initial-state_part_in_r²SCAN_eV": 0.36, "final-state_part_in_r²SCAN_eV": -0.16}], "in_r²SCAN": {"bader_charge_without_and_with_the_hole_e": [-1.63, -0.92], "correction_for_the_hole's_images_already_included_eV": 2.09}}], "agreement_of_the_functionals": {"shifts_whose_sign_they_agree_on": 6, "shifts_whose_sign_they_disagree_on": 0, "other_shifts_within_0.1_eV_of_zero_in_one_or_more": 1, "their_mean_span": "0.03 eV, or 8% of the shifts' mean size"}, "clean_face's_top_atoms'_binding_energies_in_r²SCAN_eV": ["O bonded to H and Si, 0.3 Å deep: 538.52", "Si bonded to 4 O, 1.4 Å deep: 108.74", "O bonded to 2 Si, 1.3 Å deep: 538.13", "Si bonded to 4 O, 1.8 Å deep: 108.64", "O bonded to 2 Si, 1.9 Å deep: 538.04", "Si bonded to 4 O, 2.3 Å deep: 108.73", "O bonded to 2 Si, 2.9 Å deep: 537.98", "Si bonded to 4 O, 2.9 Å deep: 108.63"], "structure": {"about": "In Å, with z along the outward normal. The atoms with lines are numbered, and the rest of the species and the slab's nearest atoms follow.", "cell_ang": [[12.857, 0.0, 0.0], [-2.052, 12.692, 0.0], [0.0, 0.0, 22.0]], "atoms": ["Si1 0.00 0.00 0.00", "Cl2 1.55 -1.31 0.28", "C3 -1.56 -0.73 0.65", "C4 -1.90 -2.10 0.04", "C5 -3.13 -2.72 0.70", "O6 -0.07 0.38 -1.57", "H -4.00 -2.07 0.60", "H -2.95 -2.88 1.77", "H -3.36 -3.69 0.25", "H -1.05 -2.78 0.14", "H -2.09 -1.99 -1.04", "H -1.46 -0.82 1.73", "H -2.37 -0.02 0.47", "Cl 0.47 1.74 0.99", "Si -0.14 -0.23 -3.07", "H 0.17 3.42 -0.74", "H 3.20 0.05 -0.95", "H -5.47 -3.35 -1.11", "O 0.43 0.88 -4.09", "O 0.72 -1.58 -3.14", "O -5.82 -2.46 -1.27", "O -1.66 -0.64 -3.44", "O -2.04 -5.62 -1.23", "O -4.13 -0.77 -2.56", "H -4.36 -5.88 -1.23", "O -3.00 -4.05 -3.03", "O -0.41 -3.95 -2.59", "O 3.84 -2.73 -1.55", "O -0.40 4.04 -1.20", "O 3.71 0.85 -1.13", "Si -1.69 -4.93 -2.67", "Si -3.12 0.02 -3.56", "O -5.25 -5.81 -1.60", "Si 1.25 2.28 -4.10", "O 2.41 2.28 -2.98", "O -2.96 1.57 -3.14", "H -1.66 -6.48 -1.05", "Si -5.43 -1.74 -2.67"]}, "run_times": ["the ground state of a slab in VASP, in PBEsol and then r²SCAN and then HSE06, with its answer to a field (124 atoms): 9,258 s on 16 vCPUs (Intel Xeon).", "a core hole of a slab in VASP, in PBEsol and then r²SCAN and then HSE06, 6 runs (124 atoms): 538 to 873 s each on 16 vCPUs (AMD EPYC, Intel Xeon)."]}